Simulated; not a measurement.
{"formula": "TaVNiIr", "space_group": "Pmmm", "property": "magnetic ground state among collinear orders", "method": {"name": "r²SCAN", "program": "dft", "known_error": "On metals of V to Ni other than oxides and halides in our tests, it told rightly whether a magnet has a net moment or is an antiferromagnet in 82 of 96, made strong magnets' net moments 14% too large on average, and gave moments to 13 of 22 that have no magnetic order. Its competing phases and elements may have used any of our builds. Put on one zero, their energies agreed within 0.13 meV per atom in nine of ten, but about one magnetic run in fifty ended in another state."}, "notes": ["The moments are spins alone, and a site's is that within a sphere whose radius is about 0.4 of its atom's shortest bond.", "The values with spin–orbit coupling rest on a further run, with no atom moved and the spins started along c. All the others leave it out.", "Plain r²SCAN's moments in the antiferromagnetic metals that we tested were about right where the measured ones are large, but 1 to 2 μB too high where those are about 2 μB or less. Plain r²SCAN also gives moments, small or large, to many metals that have no magnetic order."], "caution": "Some of these results are doubtful; see the notes after them.", "values": {"magnetic_order": "antiferromagnetic", "kind_of_order_is_decided_in_this_method": true, "net_moment_μB_per_formula_unit": 0.0, "site_moments_μB": {"V": [0.96, -0.96]}, "with_spin_orbit": {"sizes_of_spin_moments_μB": {"V": 0.96}}, "without_it_on_the_same_k_points": {"sizes_of_spin_moments_μB": {"V": 0.96}}, "list_of_orders": [{"order": "spins opposed in all of the V–V pairs at 3.76 Å, half at 3.81 Å and none at 3.86 Å", "energy_meV_per_magnetic_atom": -23}, {"order": "the ground state's order (spins opposed in none of the V–V pairs at 3.76 Å, all at 3.81 Å and all at 3.86 Å)", "energy_meV_per_magnetic_atom": -21}, {"order": "spins opposed in all of the V–V pairs at 3.76 Å, none at 3.81 Å and none at 3.86 Å", "energy_meV_per_magnetic_atom": -19.0}, {"order": "spins opposed in all of the V–V pairs at 3.76 Å, all at 3.81 Å and none at 3.86 Å", "energy_meV_per_magnetic_atom": -17.9}, {"order": "parallel spins (0.3 μB on V)", "energy_meV_per_magnetic_atom": 0}]}, "structure": {"cell": {"a": 3.804, "b": 3.792, "c": 3.853}, "sites": [["Ta", "1a", 0, 0, 0], ["V", "1d", 0.5, 0, 0.5], ["Ni", "1f", 0.5, 0.5, 0], ["Ir", "1g", 0, 0.5, 0.5]], "relaxed_in": "r²SCAN", "starting_structure": "a calculated one from the Alexandria database"}, "ground_state": {"method": "r²SCAN", "program": "dft", "energy_above_hull_meV_per_atom": 98}, "notes_on_the_results": {"notes": ["By their coarse meshes of k-points, the list's energies can be several meV off.", "Spins are opposed in half of the V–V pairs at 3.80 Å and in all at 3.85 Å. The spins form alternating (011) layers, 2.7 Å apart.", "This is the lowest state found from 11 collinear starts. The list's distances and energies, per V, are from rougher runs with fewer k-points, on the structure relaxed from parallel spins. With the two compared states relaxed and with the full k-points, this state lies 30 meV per V below the state without moments. The order that is lowest in the list ends 3.6 meV per V above this one. The list leaves out further states, from −8.7 up."]}}